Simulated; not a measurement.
{"material": "amorphous SrTiO₃", "defect": "S in place of O", "method": "These results are calculated by density functional theory, in the hybrid HSE06 unless a key names another functional. The film is modelled by 6 periodic cells, with no surface, which were chosen from 8 for a low energy and a wide gap. First the learned potential PET-MAD-S 1.6 quenched them from the melt at about 60 K/ps, with springs to keep hot anions from pairing. r²SCAN then aged each by keeping whichever of over 100 local disturbances lowered it, and r²SCAN+rVV10 relaxed it to zero stress. Plain r²SCAN then relaxed its atoms once more. Each site is a random O atom of a cell. The film only relaxes about the defect, and isn't melted or annealed with it, so an impurity that was there during growth may be bonded otherwise. Our plane-wave PAW DFT code relaxed each charge at fixed volume and spin, first in r²SCAN (500 eV) from distorted starts and from the neighbouring charges' structures, and then in HSE06 (450 eV) from the best of those, at Γ. Spin–orbit coupling and zero-point motion are left out. Charged cells have Kumagai and Oba's correction, and vertical levels that of Gake et al., both in our own code, with the film's dielectric constants from perturbation theory in r²SCAN, at Γ in one to three of its cells.", "known_error": "In our tests, mostly on vacancies, H and main-group guests in oxides and nitrides, a site's thermodynamic level in HSE06 moved by 0.05 eV in VASP at the same structures (root mean square), by 0.2 in a cell four times as large, and by 0.2 with 60% more starts, which moved a mean of six sites by 0.1. Most hardly moved, and a few by 1 eV or more. Those starts moved HSE06's vertical levels by 0.4 eV, and formation energies in both HSE06 and r²SCAN by 0.2, apart from two sites in Si₃N₄. Where we compared them, HSE06's gaps of such cells lay from about 1.5 eV under measured ones (SiO₂ and AlN) to about 1 over (Nb₂O₅), so whether a level near an edge is in a real film's gap isn't settled.", "check_against_measurements": "In HSE06, eleven vertical levels in amorphous oxides were 0.9 eV from measured absorption, photoemission and detrapping energies (root mean square), which misses our bar of 0.6, though an absorption also has the attraction that these leave out. The error in a change was 1.2 eV, against 2.1 for predicting none. HSE06's thermodynamic levels in two silicate glasses failed against redox potentials in melts: under 80% of pairs were in order, and changes were worse than predicting none. A melt compensates each charge and these cells don't, and the errors follow the defect's charge, by about 1 eV for each unit.", "definitions": "A level is the Fermi level at which two relaxed charges are equal in energy, whatever barrier lies between them. A vertical level keeps the atoms of its first charge, and has no attraction between electron and hole. Each method's edges are its own highest filled and lowest empty levels of the same cell with nothing added. They can be tail states, and they and the film's own traps can lie on the miscoordinated atoms that a fast quench leaves. U is the level at which a charge gains an electron less that at which it loses one. It is given only at sites where every carrier is on or beside the defect, so its mean needn't be the difference of the mean levels. A carrier counts as spread if under about half of it lies in a sphere of 15 atoms' volume. So small a cell can't hold a shallow, hydrogen-like state. A state with no unpaired electron is spin-restricted. Each method has its own state of each charge, which is the lowest that it found, except that one with a spread carrier has to be 0.7 eV lower to count, and one with a carrier trapped elsewhere 0.5 eV. Charges that weren't tried can be lower, as the film itself can trap further carriers. A bond is any contact within 0.45 Å of the covalent radii's sum that no third atom bridges at over 80°. Formation energies have the Fermi level at the method's own valence edge, and exchange atoms with orthorhombic S₈ and O₂ molecules. They leave out what the glass itself gained, where undoing the defect shows a gain. An atom's spin or share is that in its Voronoi cell.", "charges_tried": ["+2", "+1", "0", "−1"], "site": "2 of 6", "place_angstrom": [6.3, 0.81, 8.45], "bonds_of_the_O_that_was_there_in_r2scan": "Ti at 1.88, Ti at 1.98, Sr at 2.52, Sr at 2.85 Å", "the_host_cells_atoms_by_number_of_bonds_in_r2scan": {"O": {"3": 7, "4": 38, "5": 17, "6": 1}, "Sr": {"6": 3, "7": 11, "8": 7}, "Ti": {"5": 13, "6": 8}}, "structure_before_relaxing_made_from_the_r2scan_host": {"lattice_angstrom": [[11.534, 0.091, -0.098], [0.096, 11.229, 0.126], [-0.103, 0.135, 11.488]], "positions_angstrom": {"O1": [8.38, 7.95, 10.13], "O2": [4.61, 2.37, 6.83], "O3": [7.2, 2.28, 3.67], "O4": [6.76, 10.89, 2.74], "O5": [7.69, 5.24, 9.97], "O6": [11.36, -0.36, 6.58], "O7": [10.7, 9.31, 10.95], "O8": [5.67, 4.85, 3.62], "O9": [4.94, 5.02, 6.46], "O10": [11.54, 4.86, 2.62], "O11": [4.14, 9.87, 1.78], "O12": [8.51, 5.2, 7.33], "O13": [3.15, 4.48, 2.19], "O14": [4.56, 5.57, 9.33], "O15": [10.23, 6.51, 8.68], "O16": [1.41, 1.75, 7.36], "O17": [5.02, 7.64, 6.05], "O18": [3.76, 7.0, 0.78], "O19": [5.46, 4.65, 0.82], "O20": [0.33, 8.1, 3.6], "O21": [6.53, 7.17, 8.21], "O22": [9.81, 6.85, 0.97], "O23": [11.4, 7.83, 6.53], "O24": [1.62, 9.09, 1.48], "O25": [8.96, 10.91, 8.82], "O26": [3.19, 9.41, 5.49], "O27": [11.47, 4.99, 6.57], "O28": [7.62, 8.98, 4.73], "O29": [4.01, 6.8, 3.72], "O30": [1.6, 4.91, 4.54], "O31": [1.08, 2.58, 1.64], "O32": [8.16, 2.4, 9.45], "O33": [10.43, 3.26, 4.6], "O34": [7.47, 1.26, 6.22], "O35": [4.3, 1.91, 1.58], "O36": [8.81, 4.68, 2.22], "O37": [8.95, 0.12, 3.73], "O38": [-1.6, 1.86, 7.68], "O39": [2.69, 11.01, 11.24], "O40": [9.75, 9.31, 2.16], "O41": [7.08, 6.46, 5.16], "O42": [8.62, 1.1, 1.15], "O43": [3.93, 11.09, 7.53], "O44": [9.85, 6.05, 4.87], "O45": [2.6, 3.55, 10.88], "O46": [1.91, 8.58, 10.61], "O47": [6.22, 7.1, 2.01], "O48": [0.29, 2.51, 9.98], "O49": [0.62, 5.16, 0.01], "O50": [7.99, 9.84, 0.37], "O51": [10.23, 3.5, 0.21], "O52": [2.38, 2.31, 4.07], "O53": [5.19, 2.52, 10.67], "O54": [3.86, 8.23, 8.31], "O55": [6.14, 9.72, 6.91], "O56": [5.38, 0.42, 4.87], "O57": [0.51, 10.89, 3.69], "O58": [8.76, 8.02, 7.04], "O59": [0.46, 11.06, 9.52], "O60": [2.68, 6.05, 7.46], "O61": [5.0, 9.24, 10.86], "O62": [0.21, 11.08, 0.99], "Sr63": [5.18, 9.21, 3.76], "Sr64": [6.05, 3.64, 8.62], "Sr65": [1.92, 0.25, 5.49], "Sr66": [8.41, 7.09, 3.1], "Sr67": [1.54, 6.69, 1.9], "Sr68": [2.83, 1.34, 9.32], "Sr69": [2.33, 0.44, 1.95], "Sr70": [2.2, 6.3, 9.93], "Sr71": [10.47, 1.81, 2.69], "Sr72": [7.65, 3.33, 0.41], "Sr73": [10.14, 9.52, 5.13], "Sr74": [10.64, 9.05, 8.55], "Sr75": [5.95, 6.85, 10.92], "Sr76": [9.91, 0.92, 10.69], "Sr77": [8.11, 4.1, 5.07], "Sr78": [2.45, 3.83, 6.55], "Sr79": [1.92, 7.34, 5.42], "Sr80": [4.8, 2.63, 3.85], "Sr81": [10.02, 4.0, 8.96], "Sr82": [5.58, 0.08, 0.41], "Sr83": [6.84, 9.65, 9.26], "Ti84": [10.31, 6.44, 6.81], "Ti85": [1.03, 10.15, 11.15], "Ti86": [4.27, 9.33, 6.96], "Ti87": [4.43, 6.47, 7.77], "Ti88": [-0.35, 4.73, 4.76], "Ti89": [0.15, 9.56, 2.52], "Ti90": [4.87, 5.97, 2.19], "Ti91": [7.12, 8.12, 6.22], "Ti92": [3.61, 8.89, 0.33], "Ti93": [4.18, 3.4, 11.87], "Ti94": [9.34, 8.48, 0.13], "Ti95": [5.41, 0.78, 6.79], "Ti96": [8.18, 6.44, 8.71], "Ti97": [11.46, 0.96, 7.76], "Ti98": [0.76, 3.48, 11.42], "Ti99": [7.25, 0.69, 4.36], "Ti100": [10.25, 5.04, 1.25], "Ti101": [8.2, 1.19, 8.06], "Ti102": [8.43, 10.74, 2.06], "Ti103": [5.31, 6.03, 5.0], "Ti104": [1.8, 3.7, 3.04], "S105": [6.3, 0.81, 8.45]}}, "gap_in_hse06_ev": 5.0, "gap_in_r2scan_ev": 3.65, "levels": [{"charges": "+2/+1", "above_valence_edge_in_hse06_ev": 2.39, "below_conduction_edge_in_hse06_ev": 2.61, "above_valence_edge_in_r2scan_ev": 1.43}, {"charges": "+1/0", "above_valence_edge_in_hse06_ev": 1.45, "below_conduction_edge_in_hse06_ev": 3.56, "above_valence_edge_in_r2scan_ev": 0.83}, {"charges": "0/−1", "above_valence_edge_in_hse06_ev": 4.31, "below_conduction_edge_in_hse06_ev": 0.69, "above_valence_edge_in_r2scan_ev": 3.52, "notes_on_hse06": ["Here the spin changes on the atoms beside the S, and hardly on the S itself."]}, {"charges": "+2/0", "above_valence_edge_in_hse06_ev": 1.92, "below_conduction_edge_in_hse06_ev": 3.08, "above_valence_edge_in_r2scan_ev": 1.13}], "vertical_levels": [{"from_charge": "+2", "to_charge": "+1", "above_valence_edge_in_hse06_ev": 4.51, "below_conduction_edge_in_hse06_ev": 0.49}, {"from_charge": "+1", "to_charge": "+2", "above_valence_edge_in_hse06_ev": -0.23, "below_conduction_edge_in_hse06_ev": 5.23, "notes_on_hse06": ["Here it lies within the valence band."]}, {"from_charge": "+1", "to_charge": "0", "above_valence_edge_in_hse06_ev": 2.93, "below_conduction_edge_in_hse06_ev": 2.07}, {"from_charge": "0", "to_charge": "+1", "above_valence_edge_in_hse06_ev": 0.41, "below_conduction_edge_in_hse06_ev": 4.59}, {"from_charge": "−1", "to_charge": "0", "above_valence_edge_in_hse06_ev": 3.25, "below_conduction_edge_in_hse06_ev": 1.76}], "u_by_charge_in_hse06_ev": {"+1": -0.95, "0": 2.86}, "gained_by_the_glass_itself_in_hse06_ev": 0.03, "states_in_hse06": [{"charge": "+2", "unpaired_electrons": 0, "carriers": "on or beside the defect", "lowest_of_the_charges_tried_at_fermi_levels": "below 1.92 eV", "formation_energy_in_r2scan_ev": 0.69, "correction_included_in_hse06_ev": 0.61, "bonds_of_the_added_S": "O at 1.69, Ti at 2.56, Sr at 2.89, Sr at 3.17, Sr at 3.43 Å", "new_bonds_between_anions": ["O32–S105 at 1.69 Å"], "unpaired_electrons_tried_in_either_method": [0, 2], "starts": {"HSE06": 1, "r²SCAN": 12}, "largest_force_ev_per_angstrom": 0.019, "relaxed_positions_of_atoms_that_moved_over_0.15_angstrom": {"O1": [8.4, 7.8, 10.19], "O2": [4.95, 2.46, 6.42], "O4": [6.83, 10.81, 2.63], "O6": [11.3, -0.22, 6.58], "O9": [4.87, 5.15, 6.57], "O14": [4.5, 5.71, 9.38], "O19": [5.45, 4.69, 0.96], "O25": [8.96, 10.69, 8.62], "O32": [7.58, 1.95, 9.2], "O34": [7.54, 0.95, 6.1], "O37": [8.99, 0.08, 3.57], "O38": [-1.62, 1.83, 8.02], "O43": [4.12, 11.26, 7.5], "O50": [8.08, 9.8, 0.25], "O53": [5.29, 2.78, 10.71], "O54": [3.91, 8.4, 8.34], "O56": [5.39, 0.33, 4.71], "O60": [2.64, 6.2, 7.5], "Sr64": [6.04, 3.96, 8.51], "Sr72": [7.58, 3.34, 0.56], "Sr74": [10.77, 8.99, 8.48], "Sr77": [8.05, 4.17, 4.93], "Sr81": [10.14, 4.12, 9.0], "Sr83": [6.87, 9.4, 9.33], "Ti87": [4.37, 6.62, 7.83], "Ti95": [5.49, 0.81, 6.49], "Ti99": [7.3, 0.57, 4.13], "Ti101": [8.38, 0.92, 7.75], "Ti102": [8.48, 10.69, 1.89], "S105": [6.2, 1.0, 8.94]}}, {"charge": "+1", "unpaired_electrons": 1, "carriers": "on or beside the defect", "formation_energy_in_r2scan_ev": 2.12, "correction_included_in_hse06_ev": 0.19, "bonds_of_the_added_S": "Ti at 2.50, Ti at 2.63, Sr at 2.82, Sr at 2.99, Sr at 3.07, Sr at 3.19 Å", "atoms_with_most_spin": [{"atom": "S105", "spin": 0.58}, {"atom": "O32", "spin": 0.31, "from_the_added_atom_angstrom": 2.5, "bonds": "Ti at 1.85, Sr at 2.58, Sr at 2.62, Sr at 2.76, Sr at 3.03 Å"}], "unpaired_electrons_tried_in_either_method": [1], "starts": {"HSE06": 1, "r²SCAN": 17}, "largest_force_ev_per_angstrom": 0.031, "relaxed_positions_of_atoms_that_moved_over_0.15_angstrom": {"O2": [4.74, 2.42, 6.43], "O9": [4.96, 5.12, 6.6], "O14": [4.44, 5.71, 9.4], "O18": [3.77, 7.05, 0.96], "O19": [5.45, 4.73, 0.98], "O32": [8.0, 2.31, 9.25], "O34": [7.42, 1.05, 6.21], "O43": [3.95, 11.19, 7.38], "O53": [5.34, 2.86, 10.79], "O56": [5.37, 0.33, 4.74], "Sr64": [6.06, 3.9, 8.59], "Sr67": [1.45, 6.72, 1.78], "Sr70": [2.01, 6.33, 9.78], "Sr83": [6.89, 9.48, 9.32], "Ti95": [5.38, 0.8, 6.53], "Ti99": [7.29, 0.59, 4.24], "Ti101": [8.34, 1.13, 7.87], "S105": [5.96, 0.93, 8.96]}}, {"charge": "0", "unpaired_electrons": 0, "lowest_of_the_charges_tried_at_fermi_levels": "above 1.92 eV and below 4.31 eV", "formation_energy_in_r2scan_ev": 2.95, "bonds_of_the_added_S": "Ti at 2.38, Ti at 2.60, Sr at 2.78, Sr at 2.91, Sr at 3.01, Sr at 3.07 Å", "unpaired_electrons_tried_in_either_method": [0, 2], "starts": {"HSE06": 1, "r²SCAN": 10}, "largest_force_ev_per_angstrom": 0.04, "relaxed_positions_of_atoms_that_moved_over_0.15_angstrom": {"O2": [4.58, 2.3, 6.39], "O3": [7.24, 2.18, 3.78], "O7": [10.76, 9.16, 10.9], "O9": [5.06, 5.03, 6.61], "O18": [3.83, 7.13, 1.05], "O19": [5.45, 4.76, 0.96], "O29": [4.06, 6.73, 3.88], "O34": [7.36, 1.06, 6.3], "O36": [8.76, 4.71, 2.38], "O43": [3.8, 11.07, 7.26], "O45": [2.72, 3.12, 10.87], "O46": [1.89, 8.45, 10.72], "O47": [6.23, 7.13, 2.17], "O49": [0.88, 5.08, -0.44], "O51": [10.14, 3.68, 0.21], "O53": [5.49, 2.8, 10.92], "O54": [3.65, 8.23, 8.22], "O56": [5.4, 0.27, 4.75], "O60": [2.69, 5.99, 7.26], "Sr64": [6.08, 3.81, 8.69], "Sr67": [1.47, 6.69, 1.38], "Sr68": [2.83, 1.12, 9.23], "Sr70": [1.42, 6.68, 9.17], "Sr74": [10.45, 9.15, 8.51], "Sr79": [1.92, 7.29, 5.23], "Ti95": [5.3, 0.72, 6.6], "Ti98": [0.93, 3.45, 11.27], "Ti100": [10.16, 5.03, 1.38], "S105": [5.82, 0.92, 8.91]}}, {"charge": "−1", "unpaired_electrons": 1, "carriers": "on or beside the defect", "lowest_of_the_charges_tried_at_fermi_levels": "above 4.31 eV", "formation_energy_in_r2scan_ev": 6.47, "correction_included_in_hse06_ev": 0.04, "bonds_of_the_added_S": "Ti at 2.40, Ti at 2.59, Sr at 2.74, Sr at 2.92, Sr at 2.97, Sr at 3.01 Å", "atoms_with_most_spin": [{"atom": "Ti95", "spin": 0.75, "from_the_added_atom_angstrom": 2.4, "bonds": "O at 1.80, O at 2.03, O at 2.09, O at 2.13, O at 2.31, S at 2.40 Å"}], "unpaired_electrons_tried_in_either_method": [1], "starts": {"HSE06": 1, "r²SCAN": 12}, "largest_force_ev_per_angstrom": 0.024, "relaxed_positions_of_atoms_that_moved_over_0.15_angstrom": {"O2": [4.57, 2.3, 6.38], "O4": [6.86, 10.78, 2.64], "O7": [10.78, 9.11, 10.88], "O9": [5.07, 5.03, 6.6], "O18": [3.82, 7.12, 1.04], "O19": [5.44, 4.75, 0.96], "O23": [11.48, 7.81, 6.67], "O29": [4.05, 6.73, 3.88], "O32": [8.2, 2.5, 9.33], "O34": [7.48, 1.02, 6.26], "O36": [8.73, 4.69, 2.39], "O43": [3.73, 11.01, 7.36], "O45": [2.71, 3.1, 10.86], "O46": [1.89, 8.44, 10.72], "O49": [0.9, 5.07, -0.48], "O50": [8.14, 9.88, 0.29], "O51": [10.12, 3.71, 0.2], "O52": [2.33, 2.28, 3.91], "O53": [5.48, 2.81, 10.92], "O54": [3.65, 8.21, 8.22], "O56": [5.41, 0.22, 4.64], "O60": [2.7, 5.99, 7.24], "Sr67": [1.46, 6.67, 1.33], "Sr68": [2.87, 1.07, 9.2], "Sr70": [1.42, 6.7, 9.13], "Sr74": [10.45, 9.14, 8.51], "Sr75": [5.8, 6.8, 10.96], "Sr78": [2.56, 3.73, 6.49], "Sr79": [1.93, 7.29, 5.23], "Ti95": [5.4, 0.72, 6.61], "Ti98": [0.93, 3.44, 11.26], "Ti100": [10.14, 5.03, 1.4], "S105": [5.83, 0.88, 8.97]}}]}